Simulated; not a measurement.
{"formula": "NbSbO4", "space_group": "Pna2_1", "property": "point defect", "of": {"defect": "O vacancy", "site": ["O", "4a", 0.0768, 0.7025, 0.4361]}, "method": {"name": "r²SCAN supercell at one k-point, searched from several starting structures in PBEsol, relaxed in VASP, given its energies by single points in our DFT code, corrected for its size, and set against HSE06's band edges", "program": "VASP 6.6.1 for the supercells' structures, with our DFT code for their energies, our DFT code for the band edges and the permittivity, and pydefect 0.10.1 for the correction", "known_error": "Seven anion vacancies' levels were 0.6 eV from measured ones on average; formation energies were 0.5 eV off for Schottky and Frenkel pairs, nearly all in halides, and a like calculation of neutral oxygen vacancies was 0.8 eV off. All those tests but the oxygen vacancies' had VASP's energies for the supercells, and not our DFT code's. The cells weren't relaxed again in our DFT code, which would usually change the energies only slightly."}, "notes": ["In such a compound of Nb, HSE06's gap may be too wide as well as too narrow, and the levels' depths err with it. The edges' error also passes into the formation energies of charged states, and of those with a shallow or localised carrier.", "The remaining notes are on the crystal's structure and ground state.", "The gap in r²SCAN is typically 20 to 30% too narrow, by our tests."], "values": {"host_band_gap_eV": 3.73, "stable_charges": [2, 0], "further_charges_may_be_stable": true, "transition_levels": [{"charges": "+2/0", "above_valence_band_eV": 2.98, "below_conduction_band_eV": 0.75}], "formation_energy_with_fermi_level_at_valence_band_top_eV": {"+2": -3.3, "0": 2.66}, "formation_energy_with_fermi_level_in_mid_gap_eV": 0.43, "growth_for_these_energies": {"favours_the_defect": "most", "chemical_potentials_from_elements_at_0_K_eV": {"O": -2.47}, "in_equilibrium_with": ["elemental Sb", "solid Nb₂O₅ from the Materials Project"]}, "opposite_growth": {"chemical_potentials_from_elements_at_0_K_eV": {"O": -1.58}, "in_equilibrium_with": ["solid Nb₂O₅ from the Materials Project", "solid SbO₂ from the Materials Project"], "adds_to_formation_energy_eV": 0.89}}, "structure": {"cell": {"a": 5.567, "b": 4.93, "c": 11.915}, "sites": [["Nb", "4a", 0.1066, 0.014, 0], ["Sb", "4a", 0.0405, 0.4521, 0.253], ["O", "4a", 0.0768, 0.7025, 0.4361], ["O", "4a", 0.138, 0.2188, 0.5373], ["O", "4a", 0.1474, 0.8343, 0.8359], ["O", "4a", 0.1729, 0.1667, 0.1462]], "relaxed_in": "r²SCAN", "starting_structure": "a measured one from the Crystallography Open Database"}, "ground_state": {"method": "r²SCAN", "program": "our DFT code", "energy_above_hull_meV_per_atom": 0, "magnetic_order": "none"}, "notes_on_the_results": {"notes": ["Charges from +2 to −2 were calculated, in a supercell of 96 atoms whose images lie 11.1 Å apart. There, at one mean-value k-point, away from Γ, VASP relaxed twelve defect structures with PBEsol, and then, with r²SCAN, the best at each charge that the defect held. A relaxation stops, often at its first step in the second functional, once it is predicted to gain under 4 meV more in the first or 8 meV in the second, and that gain is counted. One that runs out of steps may have up to 50 meV left. The size correction (after Kumagai and Oba) uses a static permittivity of 28 to 127 by axis. Of three sites it is on the one that is lowest at a charge of +2, by 0.28 and 0.53 eV in PBEsol. Its other charges were started only there, and on another site its levels may differ. Of the four sites that O has, only three were calculated.", "Aligned by the mean electrostatic potential, HSE06's valence-band top lies 0.42 eV below r²SCAN's, and its conduction-band bottom 0.38 eV above r²SCAN's, whose gap is 2.92 eV with the supercell's settings. These values leave out spin–orbit coupling, which narrows the ground state's gap by 0.02 eV. Unless it is said below, a deep level stays put while those edges move, so its depth changes by that edge's shift.", "The formation energies and levels are from single points in our DFT code with r²SCAN, at the same k-point, on the structures that VASP relaxed: the perfect cell's and the defect's at charges of +2, +1, 0, −1 and −2, and also as the trapped electron distorts it. The elements' energies are our DFT code's too, as the chemical potentials are. The structures, the spins, the orbitals that decide which states count and the relaxation that follows a capture are VASP's. So are r²SCAN's own gap and band edges above.", "The level (+2/0) takes more than one electron at once (negative U), and there the charge +1 lies 0.20 eV higher with its electron self-trapped (and its self-interaction taken out).", "At a charge of +2, its 2 nearest Nb (at first 1.89 to 2.13 Å away) move by 0.2 to 0.5 Å outwards. At a charge of 0, its 2 nearest Nb (at first 1.89 to 2.13 Å away) move by up to 0.3 Å outwards.", "The following capture's numbers are only for information, and aren't settled, since one of its two states is never stable. At a charge of +1 the defect can capture a hole from the valence-band top, which frees 3.18 eV. The atoms then move, by 1.5 amu^½ Å in mass-weighted distance, and give 0.43 eV to phonons, so the emission peaks at 2.75 eV. Of that relaxation, 0.26 eV is the correction for the cell's size, mostly for the ions' polarisation beyond it. The motion and its forces are only those within the cell. By the forces that set off that motion, the phonons' mean energy is 71 meV, and so the Huang–Rhys factor is 6.0. That makes the band 0.41 eV wide at half its height in the cold, and 0.44 eV at 300 K. The two states' parabolas cross 4.4 eV up, which is the classical barrier to capture without light. Any error in HSE06's gap passes into these energies. This capture is at the level (+2/+1), 3.18 eV above the valence-band top and 0.55 eV below the conduction-band bottom. That isn't among the levels above, since the state at a charge of +1 misses being stable by 0.20 eV where it comes nearest. In that state the electron traps itself. 28% of its orbital is on one Nb, with 54% in all on five more Nb, up to 5.1 Å away. The first Nb's 6 bonds to O, of 1.91 to 2.19 Å, change by between −0.02 and +0.05 Å.", "At a charge of −1, r²SCAN's own state would be stable. It is left out, since this method can't put a further electron's energy on the same footing as the trapped first one's, so the defect may well turn negative.", "These further numbers aren't settled. States at a charge of −1 and −2 aren't counted, since this method can't put a further, loosely held electron on the same footing as the trapped first one. If they are counted, then by r²SCAN's own states, at +2, +1, 0, −1 and −2, without the trapped one, (0/−1) lies 0.26 eV below the conduction-band bottom, and (−1/−2) lies 0.07 eV below the conduction-band bottom. A carrier in a wide orbital is counted from its band edge there, and moves with it from r²SCAN to HSE06. The energy of so spread an electron depends on the cell. At its one k-point, the perfect crystal's lowest empty level lies 0.00 eV above the conduction-band bottom.", "With the Fermi level at the valence-band top, the formation energy is −0.12 eV at a charge of +1. By these runs that charge is never stable.", "O₂ is taken as no richer than at 1000 K and 1 bar, and all else is at 0 K. With the Fermi level less than 1.65 eV above the valence-band top its energy is below zero, so it would form until it had pushed the Fermi level back."]}, "run_times": {"this_property": ["Our DFT code, r²SCAN single point (24 atoms, 24 k-points): 15 s on 4 vCPUs (AMD EPYC).", "Our DFT code, HSE06 single point (24 atoms, 24 k-points): 84 s on 16 vCPUs (AMD EPYC).", "Our DFT code, HSE06 single point with band energies (24 atoms, 24 k-points, bands at 1 k-point): 95 s on 16 vCPUs (AMD EPYC).", "Our DFT code, r²SCAN single point with band energies (24 atoms, 64 k-points, bands at 4 k-points): 27 s on 4 vCPUs (AMD EPYC).", "Our DFT code, r²SCAN DFPT Γ-point phonons, permittivity and Born charges with their ground state (24 atoms, 24 k-points, further k-points of its own for the field's response): 3.2 min on 16 vCPUs (Intel Xeon).", "Our DFT code, r²SCAN DFPT Γ-point phonons with their ground state (24 atoms, 120 k-points): 7.3 min on 16 vCPUs (Intel Xeon).", "pydefect, finite-size charge corrections, 19 runs: 2 to 14 s each on 4 vCPUs, summing to 84 s.", "Our DFT code, r²SCAN single point, 7 runs (1 k-point): from 39 s (95 atoms) to 2.6 min (95 atoms, spin-polarised, charged cell) on 4 vCPUs (Intel Xeon), summing to 10 min.", "Our DFT code, r²SCAN single point with band energies (24 atoms, 64 k-points, bands at 14 k-points): 46 s on 4 vCPUs (Intel Xeon).", "Its runs, timed or not, include those on the perfect crystal, and any on an element, but not those behind its hull of competing phases."]}}